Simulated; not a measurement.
{"material": "amorphous Ta₇₆Bi₂₄ oxide", "nominal_atomic_percent": {"Bi": 7.36, "O": 69.33, "Ta": 23.31}, "how_its_cells_were_made": "The learned potential PET-MAD-S 1.6 cooled 6 melts of about 100 atoms (starting temperature 4100 to 4400 K) at 91 to 97 K/ps, with its pressure corrected to DFT's, to 45% of their starting temperature, and then to 300 K in a few ps. VASP, in r²SCAN+rVV10 without spin, then relaxed each glass's atoms and volume at 0 K. Springs kept the hot anions from pairing. So fast a quench leaves more disorder than a real glass has, and the composition may really crystallise or unmix.", "cells": 6, "density": {"method": "The volume that VASP's r²SCAN+rVV10 gave after the learned potential's quench.", "known_error": "It was 4% from the measured density (root mean square) in 45 oxide glasses and dense films.", "g_per_cm3": 7.77}, "thermal_conductivity": {"method": "Calculated by the harmonic theory of Allen and Feldman, in r²SCAN+rVV10 without spin, by our plane-wave PAW DFT code. That relaxed each cell's atoms again at its volume, to 0.003 eV/Å, and found its force constants by perturbation theory, at 500 eV and Γ. They were interpolated to 4×4×4 wavevectors, with the long-ranged forces of the Born charges. A mode's diffusivity sums its couplings to the others by the heat flux, and we gave that sum's delta function a Gaussian's standard deviation of 0.98 to 1.1 meV, which is four spacings of the lower half of the modes. The modes have Bose–Einstein statistics, and the structure is frozen at every temperature. Anharmonicity, the long free paths of sound waves, any electrons' heat and a film's interfaces are left out.", "known_error": "It usually reads low, and it failed its check on films. For about 55 bulk oxide glasses at room temperature, it gave a median 0.8 of the measured value, and 0.65 to 1.1 for eight in ten. About a quarter of those were measured as diffusivities, which we multiplied by our own heat capacities. For 19 oxide and nitride films the median was 0.8 too, but that range was 0.5 to 1.6, and it predicted the changes between one laboratory's films no better than assuming none. In–Zn and In–Ga–Zn oxides read 0.45 to 0.75, and no oxide of Hf or Zr could be checked. Other temperatures are nearly unchecked, and the cold values can be much lower still, as Si₃N₄'s was at 100 K.", "numerical_tests": "In tests on three to fourteen oxide cells each, other k-points, a higher cutoff or HSE06 moved the value at 300 K by under 2%. Twice the atoms moved Al₂O₃'s by 2%, and SiO₂'s by −1 ± 8%. VASP's force constants, with our own sum, agreed within 3% in two cells.", "cautions": ["Some of these results are doubtful; see the notes after them."], "at_300_k_w_per_m_k": 0.598, "its_standard_error_over_the_cells": 0.01, "by_cell_at_300_k_w_per_m_k": {"1": 0.612, "2": 0.554, "3": 0.619, "4": 0.606, "5": 0.617, "6": 0.582}, "thermal_diffusivity_at_300_k_mm2_per_s": 0.28, "by_temperature_w_per_m_k": {"100 K": 0.316, "150 K": 0.422, "200 K": 0.499, "250 K": 0.556, "300 K": 0.598, "400 K": 0.653, "500 K": 0.685, "600 K": 0.705}, "notes_on_the_results": {"cautions": ["In cells 3 and 4, some interpolated modes away from Γ are imaginary, and are left out."]}}, "minimum_thermal_conductivity": {"method": "Cahill and Pohl's formula, for comparison, with the speeds of sound from Voigt's averages of VASP's r²SCAN+rVV10 elastic constants. For those a learned potential proposed how the ions follow a strain.", "known_error": "For about 75 oxides and nitrides, the value at 300 K was a median 1.0 times the measured one, and 0.7 to 1.6 for eight in ten. Such cells' Young's moduli average about a fifth under the measured ones, so the speeds are probably a tenth low.", "longitudinal_and_transverse_speeds_km_per_s": [3.49, 1.96], "at_300_k_w_per_m_k": 0.65, "at_high_temperature_w_per_m_k": 0.69}, "thermodynamics": {"method": "Our harmonic sums over the same r²SCAN+rVV10 modes of our DFT code, at constant volume.", "known_error": "They weren't checked against measurements. They leave out anharmonicity, expansion, the glass transition and the configurational entropy.", "heat_capacity_j_per_g_k": {"100 K": 0.129, "150 K": 0.182, "200 K": 0.222, "250 K": 0.253, "300 K": 0.275, "400 K": 0.305, "500 K": 0.323, "600 K": 0.334}, "vibrational_entropy_at_300_k_j_per_k_and_mole_of_atoms": 22.3, "zero_point_energy_mev_per_atom": 67.4}, "vibrations": {"method": "Our sums over the same harmonic r²SCAN+rVV10 modes and Allen–Feldman diffusivities of our DFT code, with the cells pooled. A participation ratio is 1 where all atoms share a mode's energy equally.", "known_error": "They weren't checked against measurements. In four cells of various glasses, VASP's wavenumbers agreed within about 5 cm⁻¹ (root mean square). So small a cell describes the lowest band poorly, and overstates a localised mode's participation ratio.", "columns": ["per cent of the modes", "their mean diffusivity in mm²/s", "per cent of the conductivity at 300 K", "their mean participation ratio at Γ", "per cent of the infrared intensity at Γ, by the Born charges of every cell"], "by_wavenumber_per_cm": {"0 to 100": [14.2, 0.391, 26.0, 0.22, 1.3], "100 to 200": [18.5, 0.271, 22.7, 0.34, 5.7], "200 to 300": [16.0, 0.269, 18.1, 0.37, 14.2], "300 to 400": [13.4, 0.279, 14.1, 0.32, 13.6], "400 to 500": [11.6, 0.195, 7.4, 0.22, 11.9], "500 to 600": [6.3, 0.18, 3.0, 0.13, 15.9], "600 to 700": [8.0, 0.244, 4.3, 0.2, 23.7], "700 to 800": [4.4, 0.276, 2.2, 0.2, 8.2], "800 to 900": [4.2, 0.293, 1.7, 0.17, 3.4], "900 to 1000": [3.3, 0.14, 0.5, 0.12, 2.2], "1000 to 1100": [0.1, 0.01, 0.0, 0.04, 0.1]}}, "dielectric_response": {"method": "Perturbation theory in r²SCAN+rVV10 by our DFT code, on a shifted 2×2×2 mesh, with the ions' part from the harmonic modes at Γ. One soft mode can dominate that part in a cell, so these are medians over every cell.", "known_error": "These weren't themselves checked against measurements. In 356 oxide cells both constants were a median 2% above those of a method in VASP, whose static constant erred by about 25% against measured oxides. That one was 1.6 to 1.8 times too high for five of nine films with much La or Zr, and only 0.4 to 0.6 of the four highest measured constants, those of Nb₂O₅, SrTa₂O₆, LaLuO₃ and a bismuth borate.", "electronic_dielectric_constant": 4.42, "static_dielectric_constant": 22.4, "mean_born_charges_e": {"Bi": 4.34, "O": -2.53, "Ta": 6.11}}, "run_times": ["r²SCAN+rVV10 relaxation, perturbation theory with a field and Allen–Feldman sums in our DFT code, 6 runs (98 to 104 atoms): 543 to 767 s each on 16 vCPUs (AMD EPYC)."]}